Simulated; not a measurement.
{"formula": "NbMnGe", "space_group": "P-62m", "property": "vacancy", "of": {"defect": "Mn vacancy", "charge": 0}, "method": {"name": "r²SCAN supercell, relaxed in a fixed cell", "program": "dft", "known_error": "In 25 pure metals the vacancy's energy was 0.3 eV from the measured one on average and up to 1.1 eV off; no alloy or metallic compound was checked, and of magnetic compounds only two oxides, whose O vacancies were 0.3 and 0.9 eV too high."}, "notes": ["It is in an antiferromagnetic supercell of 72 atoms that repeats every 9.8 Å.", "In the compound the chemical potential of Mn is at most its element's, and wherever it is lower, the vacancy costs less by as much.", "The remaining notes are on the crystal's structure and ground state.", "A non-collinear magnetic order, of which none was calculated, may be lower.", "r²SCAN can give a metal moments that are too large, or that the real one lacks, and can choose the wrong order.", "r²SCAN's large moments on Mn made several metals' volumes over 5% too large in our tests."], "caution": "The crystal's structure or ground state is in some doubt; see the notes after the results.", "structure": {"cell": {"a": 6.649, "c": 3.618}, "sites": [["Nb", "3f", 0.4113, 0, 0], ["Mn", "3g", 0.7486, 0, 0.5], ["Ge", "1a", 0, 0, 0], ["Ge", "2d", "1/3", "2/3", 0.5]], "relaxed_in": "r²SCAN", "starting_structure": "a measured one from the Crystallography Open Database"}, "values": {"formation_energy_with_its_atom_put_in_its_element_eV": 1.29, "the_same_with_no_atom_moved_eV": 1.63, "element_as": "antiferromagnetic δ-Mn (space group Im-3m, lower in r²SCAN than its usual form)", "change_of_net_moment_muB": 2.4}, "ground_state": {"method": "r²SCAN", "program": "dft", "energy_above_hull_meV_per_atom": 0, "magnetic_order": "antiferromagnetic"}, "notes_on_the_results": {"notes": ["A magnetic order or a slight distortion makes its Mn atoms unlike, and this is the cheapest that was calculated.", "Relaxing moves the nearest atoms: 4 Ge by 0.11 to 0.25 Å inwards; 2 Mn by 0.02 Å inwards; 2 Nb by 0.01 Å inwards.", "A learned potential (PET-OMat) gave DFT its first guesses, and found no other low minimum by pushing the atoms around this vacancy. Also relaxed: another Mn, 0.02 eV higher (its largest move is Ge's 0.28 Å).", "The remaining notes are on the crystal's structure and ground state.", "In its magnetic order, a distortion shifts atoms by up to 0.02 Å, which is averaged out in the structure that is given."]}, "run_times": {"this_property": ["The learned potential PET-OMat, relaxations of a supercell with a vacancy (71 atoms, 2 defect positions): 42 s on 16 vCPUs (AMD EPYC).", "r²SCAN relaxation in a fixed cell (71 atoms, 16 k-points, spin-polarised, 5 steps): 2.4 min on 16 vCPUs (Intel Xeon).", "r²SCAN relaxation in a fixed cell, 2 runs (16 k-points, spin-polarised, 5 steps): 7 s (71 atoms) and 7 s (72 atoms) on one H100 GPU.", "r²SCAN single point, 2 runs (spin-polarised): 4 s (18 atoms, 576 k-points) and 13 s (71 atoms, 144 k-points) on one H100 GPU.", "r²SCAN single point (18 atoms, 64 k-points, spin-polarised): 33 s on 4 vCPUs (Intel Xeon 6975P-C).", "r²SCAN single point, 2 runs (71 atoms, 16 k-points, spin-polarised): 70 to 87 s each on 16 vCPUs.", "r²SCAN single point (71 atoms, 144 k-points, spin-polarised): 12 min on 32 vCPUs (Intel Xeon).", "Together these used 8.0 vCPU-hours and 30 s of an H100.", "Its runs, timed or not, include those on the perfect crystal, but not any shared ones behind its element's energy."]}}